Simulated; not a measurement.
{"formula": "Ba2CuO2F2", "space_group": "I4/mmm", "property": "relaxed structure and formation energy", "method": {"name": "r²SCAN", "program": "dft", "known_error": "On oxides and halides in our tests, it missed measured formation enthalpies by 0.07 eV per atom and volumes by 1% on average. Its competing phases and elements may have used any of our builds. Put on one zero, their energies agreed within 0.13 meV per atom in nine of ten, but about one magnetic run in fifty ended in another state."}, "notes": ["A learned potential took the relaxation's first steps, and DFT finished it. No distortion of lower symmetry was looked for, except any that an order of spins or orbitals brings, so the crystal may be unstable against one.", "The hull is built from a list of measured and predicted phases of these elements, in the same method. Most of those were relaxed by a learned potential and then loosely by DFT, which in a few left the potential's cell as it was.", "In our tests the cohesive energies of 22 transition metals missed by 0.4 eV per atom on average, and a compound carries its elements' errors in proportion.", "The formation energy is relative to bcc Ba, fcc Cu, O₂ molecules and F₂ molecules.", "Our list of phases has no other structure of this formula, so none was compared.", "Without a U, r²SCAN can turn an insulating oxide or halide with moments into a metal.", "r²SCAN can give a metal moments that are too large, or that the real one lacks, and can choose the wrong order."], "caution": "Some of these results are doubtful; see the notes after them.", "values": {"formation_energy_eV_per_atom": -2.78, "energy_above_hull_meV_per_atom": 79, "cohesive_energy_eV_per_atom": 4.98, "band_gap_eV": 0.0, "states_at_fermi_level_per_eV_per_atom": 0.04, "unenhanced_sommerfeld_coefficient_mJ_per_K2_per_mol_of_atoms": 0.1, "density_g_per_cm3": 5.76, "volume_Å3_per_atom": 16.8, "magnetic_order": "antiferromagnetic", "kind_of_order_is_decided_in_this_method": true, "net_moment_μB_per_formula_unit": 0.0, "dimensions_of_bonding": 3, "is_polar": false, "nearest_neighbours_Å": {"Cu–O": 2.04, "Ba–F": 2.62}, "neighbours": {"Ba": "4 F at 2.62 Å and 4 O at 2.78 Å [distorted BaF₄O₄ cube]", "Cu": "4 O at 2.04 Å [CuO₄ square]", "O": "2 Cu at 2.04 Å (180° apart) and 4 Ba at 2.78 Å", "F": "4 Ba at 2.62 Å"}, "shortest_distances_of_other_pairs_Å": {"Ba–Cu": 3.44, "Ba–Ba": 3.78}, "lowest_mixture_of_other_formulas": [{"formula": "BaCuO2", "space_group": "Cmcm", "share_of_atoms": 0.571, "formation_energy_eV_per_atom": -1.864, "structure_is_from": "the Materials Project"}, {"formula": "BaF2", "space_group": "Fm-3m", "share_of_atoms": 0.429, "formation_energy_eV_per_atom": -4.183, "structure_is_from": "the Materials Project"}], "energy_above_that_mixture_meV_per_atom": 79}, "structure": {"cell": {"a": 4.073, "c": 14.178}, "sites": [["Ba", "4e", 0, 0, 0.3668], ["Cu", "2a", 0, 0, 0], ["O", "4c", 0, 0.5, 0], ["F", "4d", 0, 0.5, 0.25]], "relaxed_in": "r²SCAN", "before_relaxation": {"source": "a calculated one from the Alexandria database", "space_group": "I4/mmm", "cell": {"a": 4.14, "c": 14.298}, "sites": [["Ba", "4e", 0, 0, 0.3665], ["Cu", "2a", 0, 0, 0], ["O", "4c", 0, 0.5, 0], ["F", "4d", 0, 0.5, 0.25]]}}, "notes_on_the_results": {"notes": ["The states at the Fermi level are averaged over about 0.1 eV. Its bands overlap so little that this average may be what gives it most of them, so they and the Sommerfeld coefficient are only rough.", "Through its 4 O and 4 F, Ba shares a face with 1 Ba, edges with 8 Ba and 4 Cu, and corners with 4 Ba. Through its 4 O, Cu shares edges with 8 Ba, and corners with 4 Cu (Cu–O–Cu 180°).", "Any gap is under 0.05 eV, as the valence and conduction bands touch or nearly do."]}, "run_times": {"relaxation_and_ground_state": ["The learned potential PET-MAD, first guess at the structure, which DFT may not use (7 atoms): 9 s on 4 vCPUs (Intel Xeon).", "r²SCAN single point, 11 runs: from 6 s (7 atoms, 200 k-points, light settings) to 34 s (7 atoms, 800 k-points, spin-polarised) on 4 vCPUs (AMD EPYC), summing to 2.5 min.", "r²SCAN single point, 2 runs (14 atoms, spin-polarised): 6 s (100 k-points, light settings) and 16 s (400 k-points) on 16 vCPUs (AMD EPYC).", "r²SCAN relaxation, 4 runs (7 atoms, 400 k-points, spin-polarised): from 9 s (4 steps) to 14 s (5 steps) on 16 vCPUs (AMD EPYC), summing to 42 s.", "r²SCAN single point, 2 runs (7 atoms, 800 k-points, spin-polarised): 37 to 57 s each on 16 vCPUs (AMD EPYC).", "r²SCAN single point with band energies, 2 runs (14 atoms, 400 k-points, spin-polarised): 17 s (bands at 27 k-points) and 27 s (bands at 174 k-points) on 16 vCPUs (AMD EPYC).", "Together these used 64 vCPU-minutes."]}}